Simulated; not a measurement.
{"formula": "Sc6FeIn2", "space_group": "P-62m", "property": "magnetocrystalline anisotropy and orbital moments", "method": {"name": "r²SCAN with spin–orbit coupling, in the projected form, by second variation, summed by tetrahedra", "program": "dft", "known_error": "On 20 ferromagnetic metals in our tests, given their measured structures and orders, it had the measured easy direction for 16 and the anisotropy constant within a factor of two for 10, but another order can reverse its sign. r²SCAN has no unique form for spins that can tilt. On 60 random magnets with small cells, in the DFT code but with smearing, older PAW data and coarser k-meshes, the spin–orbit part in its multicollinear form, which we trust less, differed from the projected form's by a median of 21%, and had the other sign for 6. In the projected form, second variation came within 10% of self-consistent runs for 56 of the 58 of those that had both."}, "notes": ["The anisotropy is for 0 K, and includes the dipolar energy. We haven't tested the orbital moments against measurements.", "An element's sites are numbered as they come in the structure.", "The remaining notes are on the crystal's structure and ground state.", "r²SCAN puts the magnetic metals Cr, Fe and Co too low in energy beside many of their compounds, so one that has been made can seem unstable, most of all where that element is among its competing phases.", "r²SCAN can give a metal moments that are too large, or that the real one lacks, and can choose the wrong order."], "values": {"anisotropy_constant_MJ_per_m3": -0.075, "anisotropy_energy_meV_per_magnetic_atom": -0.094, "easy_plane_at_right_angles_to": "c", "direction_is_clear_of_the_k_point_error": true, "spin_magnetisation_T": 0.06, "orbital_moments_μB": {"spins along c": {"Sc1": -0.005, "Sc2": 0.0, "Fe": 0.047}, "spins along a": {"Sc1": -0.002, "Sc2": -0.002, "Fe": 0.045}}}, "structure": {"cell": {"a": 8.062, "c": 3.591}, "sites": [["Sc", "3f", 0.3904, 0, 0], ["Sc", "3g", 0.7616, 0, 0.5], ["Fe", "1a", 0, 0, 0], ["In", "2d", "1/3", "2/3", 0.5]], "relaxed_in": "r²SCAN", "starting_structure": "a calculated one from the Alexandria database"}, "ground_state": {"method": "r²SCAN", "program": "dft", "energy_above_hull_meV_per_atom": 60, "magnetic_order": "ferrimagnetic"}, "notes_on_the_results": {"notes": ["Spin–orbit coupling is added to the collinear state by second variation. In r²SCAN the spin moments within atomic spheres are Sc1 0.31, Sc2 0.27, Fe −2.24, In −0.04 μB. The magnetic atoms are taken to be those of Fe.", "The spins lie in the plane at right angles to c. Along c they cost 0.094 meV per magnetic atom more, so K = −0.075 MJ/m³, to within about 0.014 from the k-points and how they are summed.", "In meV per magnetic atom, the energy along a less that along c is made of −0.089 from spin–orbit coupling in second variation with smearing, −0.014 from removing the smearing and +0.009 from the dipolar fields between the atoms (without a sample's shape). Half the change in each element's spin–orbit energy is Sc +0.017, Fe −0.102, In −0.002. That splits what two elements cause together equally between them, and would add up to the first part if second order were exact.", "Orbital moments are means over a site's atoms, projected on orthogonalised (Löwdin) atomic orbitals, in second variation, and positive where parallel to the atom's spin.", "The anisotropy field 2|K|/M would be 2.99 T, but no field, magnetic hardness or energy product is given as a value where μ₀M is under 0.2 T.", "The dipolar part is summed over the spin density of the run without spin–orbit coupling. It leaves out each atom's field on itself, taking an atom to be all the points that lie nearest to it. With touching spheres as the atoms, it would be +0.004 meV per magnetic atom, in place of +0.009.", "In its projected form, r²SCAN sees the spin density only along the direction that is being tested, so a tilt of the spins away from that direction has no exchange field.", "The finest k-mesh has 2,200 points. The directions' energies are summed on it by tetrahedra, which have no smearing but converge more slowly with the k-mesh. The density, the spin and orbital moments and the elements' shares have a Gaussian smearing of 0.1 eV. The PAW data and the cutoff, of 561 eV, are the defaults of the DFT code."]}, "run_times": {"this_property": ["r²SCAN single point (9 atoms, 275 k-points, spin-polarised): 66 s on 4 vCPUs (Intel Xeon).", "NumPy and SciPy, dipolar sum over the spin density: 7 s on 4 vCPUs (Intel Xeon).", "r²SCAN single point with force-theorem magnetic anisotropy, continued from the converged state (9 atoms, 275 k-points, 2,200-point k-mesh for the non-self-consistent bands, spin-polarised): 4.1 min on 4 vCPUs (Intel Xeon).", "Together these used 21 vCPU-minutes."]}}